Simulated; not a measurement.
{"formula": "CaNi2As2", "space_group": "I4/mmm", "property": "band gap", "method": {"name": "HSE06, without phonons or spin–orbit coupling", "program": "dft", "known_error": "In our tests HSE06 closed several narrow gaps, of up to 0.3 eV, and an optical one of 0.75 eV. A zero can also be false where the real crystal has a lower symmetry."}, "values": {"band_gap_eV": 0.0}, "measured": ["Measured: band gap 0 eV (a metal, no gap)."], "structure": {"cell": {"a": 4.065, "c": 9.884}, "sites": [["Ca", "2a", 0, 0, 0], ["Ni", "4d", 0, 0.5, 0.25], ["As", "4e", 0, 0, 0.3675]], "relaxed_in": "r²SCAN", "starting_structure": "a calculated one from the Materials Project"}, "ground_state": {"method": "r²SCAN", "program": "dft", "energy_above_hull_meV_per_atom": 0, "band_gap_eV": 0.0, "magnetic_order": "none"}, "run_times": {"this_property": ["HSE06 single point with band energies (5 atoms, 243 k-points, bands at 7 k-points): 70 s on 16 vCPUs (Intel Xeon)."]}}